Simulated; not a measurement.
{"formula": "Ti3CrGa2C2", "space_group": "P3m1", "property": "Bader charges", "method": {"name": "r²SCAN, with Bader's analysis of the density", "program": "our DFT code", "known_error": "In our tests on over 100 crystals, our DFT code's and VASP's mean charges of an element differed by 0.01 e in the median, and by about 0.3 e at most, in perchlorates, where our DFT code's match a calculation with all the electrons."}, "notes": ["Sites are numbered by element in the order of the structure's list, and are given only where an element's atoms differ by 0.05 e or more.", "A Bader charge is not an oxidation state: in a salt it's usually smaller, and in an alloy it also counts how the atoms share the space.", "Our own script averages the atoms' charges, and gives any maximum of the density on a bond between two like atoms of a non-metal or metalloid to those atoms.", "Electrons between the atoms, as in an electride, count as an atom's unless the density has a maximum there.", "The remaining notes are on the crystal's structure and ground state.", "r²SCAN puts the magnetic metals Cr, Fe and Co too low in energy beside many of their compounds, so one that has been made can seem unstable, most of all where that element is among its competing phases.", "r²SCAN can give a metal moments that are too large, or that the real one lacks, and can choose the wrong order."], "caution": "The crystal's structure or ground state is in some doubt; see the notes after the results.", "values": {"mean_charges_e": {"Ti": 1.51, "Cr": 1.0, "Ga": -0.83, "C": -1.93}, "charges_of_unlike_sites_e": {"Ga1": -0.7, "Ga2": -0.96, "C1": -2.06, "C2": -1.81}, "mean_basin_volumes_Å3": {"Ti": 9.5, "Cr": 10.2, "Ga": 20.6, "C": 12.2}}, "structure": {"cell": {"a": 3.033, "c": 13.107}, "sites": [["Ti", "1a", 0, 0, 0], ["Ti", "1a", 0, 0, 0.3347], ["Ti", "1b", "1/3", "2/3", 0.5107], ["Cr", "1b", "1/3", "2/3", 0.8339], ["Ga", "1a", 0, 0, 0.6774], ["Ga", "1b", "1/3", "2/3", 0.1674], ["C", "1c", "2/3", "1/3", 0.4222], ["C", "1c", "2/3", "1/3", 0.9119]], "relaxed_in": "r²SCAN", "starting_structure": "a calculated one, made by putting other elements into a structure from the Materials Project or the Crystallography Open Database and relaxing it with the learned potential PET-OMat"}, "ground_state": {"method": "r²SCAN", "program": "our DFT code", "energy_above_hull_meV_per_atom": 65, "magnetic_order": "antiferromagnetic"}, "notes_on_the_results": {"notes": ["The remaining notes are on the crystal's structure and ground state.", "A non-collinear magnetic order, of which none was calculated, is likely to be lower.", "In its magnetic order, a distortion shifts atoms by up to 0.01 Å, which is averaged out in the structure that is given."]}, "run_times": {"this_property": ["Our DFT code, r²SCAN single point with Bader charges (32 atoms, 256 k-points, spin-polarised): 5.5 min on 16 vCPUs (AMD EPYC)."]}}